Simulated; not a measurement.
{"formula": "Sc2Te0.75Se2.25", "space_group": "Fddd", "property": "random alloy", "of": {"alloy": "Sc2(Te1-xSex)3", "x": 0.75}, "method": {"name": "r²SCAN+rVV10 on a special quasirandom cell of 80 atoms, at 0 K and without the entropy of mixing; the gap is HSE06's without spin–orbit coupling, self-consistent on one k-point, plus what a dense mesh adds in the end members, and with degenerate band edges averaged", "program": "The DFT code, and icet 4.0 for the arrangement", "known_error": "In our tests on 150 semiconductors to which it gave 1 to 4 eV, HSE06 missed the measured gap by 0.3 eV on average, and was up to about 1 eV too narrow in ionic ones; in 15 alloys, mostly of tetrahedral semiconductors, its bowing was 0.2 eV off on average."}, "notes": ["The distances are means over each shared site's 4 nearest atoms.", "Te is spread evenly over 2 kinds of site, though real atoms may prefer one.", "The formation energy is relative to hcp Sc (ferromagnetic in r²SCAN+rVV10, unlike the real metal; the moments lower that metal by about 40 meV per Sc atom), trigonal Te and trigonal Se.", "Coordinates of k are in the reciprocal axes of the conventional cell."], "caution": "Some of these results are doubtful; see the notes after them.", "values": {"band_gap_eV": 1.07, "band_gap_with_spin_orbit_eV": 0.87, "gap_type": null, "valence_top_at": "Γ", "conduction_bottom_at": "zone-boundary point k = (0, 1, 0)", "least_direct_gap_eV": 1.08, "bowing_at_this_x_eV": 0.64, "bowing_with_spin_orbit_eV": 0.72, "end_members_gaps_in_this_structure_eV": {"Sc2Te3": 0.6, "Sc2Se3": 1.38}, "mixing_energy_meV_per_atom": 16.0, "interaction_parameter_eV_per_shared_site": 0.142, "formation_energy_eV_per_atom": -1.827, "density_g_per_cm3": 4.77, "volume_Å3_per_atom": 25.29, "volume_above_vegards_law_percent": 0.3, "mean_nearest_neighbour_distances_Å": {"Sc–Te": 2.88, "Sc–Se": 2.71}}, "structure": {"origin_choice": 2, "cell": {"a": 7.829, "b": 11.045, "c": 23.405}, "sites": [["Sc", "16g", 0.125, 0.125, 0.0422], ["Sc", "16g", 0.125, 0.125, 0.3756], [{"Te": 0.25, "Se": 0.75}, "16e", 0.3732, 0.125, 0.125], [{"Te": 0.25, "Se": 0.75}, "32h", 0.1217, 0.3767, 0.5428]], "relaxed_in": "r²SCAN+rVV10", "starting_structure": "one between the relaxed Sc2Te3 and Sc2Se3, both begun in the structure of Sc2Te3, which is a measured one from the Crystallography Open Database"}, "ground_state": {"method": "r²SCAN+rVV10", "program": "dft", "energy_above_hull_meV_per_atom": 16}, "notes_on_the_results": {"notes": ["The direct and indirect gaps are too close to tell which is the smaller.", "The gap with spin–orbit coupling is HSE06's, less the 0.20 eV that the coupling takes from r²SCAN+rVV10's gap in this cell.", "The structure is the supercell's average, in Sc2Te3's symmetry, and the atoms lie up to 0.28 Å from its sites. A learned potential took the relaxation's first steps, and DFT finished it."]}, "run_times": {"this_property": ["r²SCAN+rVV10 single point, 4 runs (20 atoms): from 9 s (25 k-points, spin-polarised, light settings) to 15 s (96 k-points) on 16 vCPUs (AMD EPYC), summing to 48 s.", "r²SCAN+rVV10 single point, 2 runs (20 atoms, 25 k-points): 12 s (light settings) and 15 s on 4 vCPUs (AMD EPYC).", "r²SCAN+rVV10 relaxation (20 atoms, 32 k-points, 5 steps): 15 s on 16 vCPUs (AMD EPYC).", "r²SCAN+rVV10 single point with band energies, 2 runs (20 atoms, 48 k-points): 13 s (bands at 18 k-points) and 22 s (bands at 63 k-points) on 16 vCPUs.", "r²SCAN+rVV10+SOC single point with band energies (20 atoms, 25 k-points, bands at 9 k-points): 26 s on 16 vCPUs (AMD EPYC).", "r²SCAN+rVV10+SOC single point with density of states (20 atoms, 32 k-points, 256-point k-mesh for the density of states): 72 s on 16 vCPUs (AMD EPYC).", "The learned potential PET-MAD, first guess at the structure, which DFT may not use (20 atoms): 9 s on 4 vCPUs (AMD EPYC).", "r²SCAN+rVV10 single point, 3 runs (20 atoms): from 33 s (32 k-points) to 39 s (25 k-points, spin-polarised) on 4 vCPUs (Intel Xeon), summing to 1.8 min.", "r²SCAN+rVV10 single point, 2 runs (20 atoms, 96 k-points): 18 to 30 s each on 16 vCPUs (Intel Xeon).", "r²SCAN+rVV10 relaxation, 2 runs: 7 s (20 atoms, 48 k-points, 4 steps) and 54 s (80 atoms, 2×2×2 k-mesh, 5 steps) on 16 vCPUs (AMD EPYC).", "r²SCAN+rVV10 single point with band energies, 3 runs: from 9 s (20 atoms, 48 k-points, bands at 54 k-points) to 37 s (80 atoms, 1 k-point, bands at 2 k-points) on 16 vCPUs, summing to 57 s.", "r²SCAN+rVV10 single point with band energies, 2 runs (20 atoms, 4 k-points, bands at 2 k-points): 15 to 16 s each on 4 vCPUs (Intel Xeon).", "The learned potential PET-MAD, relaxations of the shaken end members, with the choice of their supercell (80 atoms): 32 s on 4 vCPUs (AMD EPYC).", "HSE06 single point with band energies, 2 runs (20 atoms, 32 k-points, bands at 2 k-points): 35 to 45 s each on 32 vCPUs (Intel Xeon).", "HSE06 single point with band energies, 2 runs (20 atoms, 4 k-points, bands at 2 k-points): 52 to 89 s each on 16 vCPUs (Intel Xeon).", "icet and the learned potential PET-MAD, search for a special quasirandom structure, and its relaxation to start DFT from (80 atoms): 51 s on 4 vCPUs (AMD EPYC).", "r²SCAN+rVV10+SOC single point with band energies, 3 runs (bands at 2 k-points): from 14 s (20 atoms, 4 k-points) to 2.8 min (80 atoms, 1 k-point) on 16 vCPUs (Intel Xeon), summing to 3.3 min.", "HSE06 single point with unfolded bands (80 atoms, 1 k-point, bands at 2 k-points): 28 min on 32 vCPUs (Intel Xeon).", "Together these used 19 vCPU-hours.", "Of these, the runs added for a random alloy's supercell (methods run: r²SCAN+rVV10, a learned potential, HSE06, r²SCAN+rVV10+SOC) used 18 vCPU-hours.", "A calculation may also rest on runs that weren't added for it.", "Its runs, timed or not, include those on its pure end members."]}}